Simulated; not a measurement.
{"formula": "PdSe2", "space_group": "Pa-3", "property": "the optical frequencies, with the atoms that move in each", "method": {"name": "lattice dynamics at Γ, starting from the crystal as relaxed in revPBE+D3", "program": "our DFT code", "run_in": "revPBE+D3", "as_run": ["Our DFT code calculated the vibrations at Γ by perturbation theory in revPBE+D3, for the relaxed crystal."], "in_general": "The harmonic frequencies at the zone centre of the primitive cell are calculated in the ground state's own method and magnetic order, for a metal or an insulator. They leave out the longitudinal shift, anharmonicity and the rest of the zone, so they can't show that a crystal is stable. Against 15 or more crystals' measurements, r²SCAN's and HSE06's highest frequency was typically 2 or 3% off, more if soft. Our DFT code gives the force constants, or VASP the forces on displaced atoms, from which our own scripts take them. The scripts impose the crystal's symmetry and the acoustic sum rule, and find the modes."}, "notes": ["Our DFT code calculated the vibrations at Γ by perturbation theory in revPBE+D3, for the relaxed crystal."], "structure": {"cell": {"a": 6.144}, "sites": [["Pd", "4a", 0, 0, 0], ["Se", "8c", 0.3859, 0.3859, 0.3859]], "relaxed_in": "revPBE+D3", "starting_structure": "a measured one from the Crystallography Open Database"}, "values": {"lowest_optical_vibration_at_Γ_in_cm⁻¹": 61, "highest_vibration_at_Γ_without_the_longitudinal_shift_in_cm⁻¹": 213}, "notes_on_the_results": {"notes": ["Optical vibrations at Γ in cm⁻¹, each with the element that has the largest share of its kinetic energy: 61 (×3, 68% Se), 73 (×3, 67% Pd), 75 (×2, 56% Pd), 81 (72% Se), 135 (×3, 100% Se), 145 (×2, 100% Se), 151 (72% Pd), 154 (×3, 82% Pd), 168 (×3, 52% Se), 179 (100% Se), 180 (×3, 100% Se), 189 (×2, 56% Se), 196 (×3, 69% Se), 213 (×3, 100% Se).", "Each element's frequency in cm⁻¹, if one of its atoms moved in every primitive cell, all in step, with the other atoms held, as a root mean square over sites and directions: Pd 130 and Se 154. The root mean square of all the frequencies at Γ, with the three acoustic ones as zero, is 146 cm⁻¹."]}, "run_times": {"this_calculation": ["Our DFT code, revPBE+D3 DFPT Γ-point phonons with their ground state (12 atoms, 392 k-points): 22 min on 16 vCPUs (Intel Xeon)."]}}